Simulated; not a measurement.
{"formula": "PoSe", "space_group": "P1", "property": "Bader charges", "method": {"name": "r²SCAN+rVV10, with Bader's analysis of the density", "program": "our DFT code", "known_error": "In our tests on over 100 crystals, our DFT code's and VASP's mean charges of an element differed by 0.01 e in the median, and by about 0.3 e at most, in perchlorates, where our DFT code's match a calculation with all the electrons."}, "notes": ["Sites are numbered by element in the order of the structure's list, and are given only where an element's atoms differ by 0.05 e or more.", "A Bader charge is not an oxidation state: in a salt it's usually smaller, and in an alloy it also counts how the atoms share the space.", "Our own script averages the atoms' charges, and gives any maximum of the density on a bond between two like atoms of a non-metal or metalloid to those atoms.", "The values leave out spin–orbit coupling.", "The remaining notes are on the crystal's structure and ground state.", "Rough estimates, from structures that learned potentials relaxed, put some other structures of this formula higher, and DFT didn't calculate them.", "Nearly all the compounds of Po from which the hull is built are copies of like elements' compounds, so a missing competing phase is likelier than usual.", "The ground state's two gaps alone don't show whether spin–orbit coupling has inverted the bands.", "Without spin–orbit coupling, the gap in r²SCAN+rVV10 of a compound of Pb, Bi or Po can be far wider than the real one, as it is in PbTe and Bi₂Te₃.", "With spin–orbit coupling a gap in r²SCAN+rVV10 is usually too narrow, unless the bands are inverted, so it needn't be nearer the real one than the gap without."], "values": {"mean_charges_e": {"Po": 0.38, "Se": -0.38}, "charges_of_unlike_sites_e": {"Po1": 0.58, "Po2": 0.32, "Po3": 0.23, "Se1": -0.31, "Se2": -0.56, "Se3": -0.27}, "mean_basin_volumes_Å3": {"Po": 33.2, "Se": 28.8}}, "structure": {"cell": {"a": 4.188, "b": 4.424, "c": 11.323, "alpha": 88.31, "beta": 89.6, "gamma": 62.54}, "sites": [["Po", "1a", 0, 0, 0], ["Po", "1a", -0.0033, 0.9803, 0.5206], ["Po", "1a", 0.6728, 0.6909, 0.3396], ["Se", "1a", 0.4231, 0.2261, 0.6866], ["Se", "1a", 0.4366, 0.2047, 0.165], ["Se", "1a", 0.6492, 0.78, 0.8388]], "relaxed_in": "r²SCAN+rVV10", "starting_structure": "a guess, made by putting other elements into another crystal's structure, with its cell estimated from like compounds, by learned potentials and a fit to DFT's volumes"}, "ground_state": {"method": "r²SCAN+rVV10", "program": "our DFT code", "energy_above_hull_meV_per_atom": 1, "magnetic_order": "none"}, "run_times": {"this_property": ["Our DFT code, r²SCAN+rVV10 single point with Bader charges (6 atoms, 243 k-points): 31 s on 16 vCPUs (Intel Xeon)."]}}